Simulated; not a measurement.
{"defect": "interstitial O", "place": "7.4 Å into the 4H-SiC from interface 2, 4H-SiC(11-20) under SiO₂", "stack": "SiO₂ on 4H-SiC(11-20)", "series": ["interstitial O in a stack of SiO₂ on 4H-SiC(11-20), by its depth at interface 1, 4H-SiC(11-20) under SiO₂"], "model": "The clean cell has 247 atoms and is 10.7 × 10.1 Å in the plane. It repeats 15 Å of 4H-SiC and 11 Å of amorphous SiO₂, with no vacuum. In the plane the 4H-SiC has r²SCAN's lattice constant (a = 3.078 Å). The film is one small, fully bonded network of about 2.2 g/cm³, which stands in for the glass. Interface 1 has seven Si–O, four C–Si and three C–O bonds to the film. Interface 2 has seven Si–O, five C–Si and two C–O bonds to the film. The cell is one of 48 networks that were annealed by switching bonds under a model of springs, with four H atoms on chosen sorts of site. The learned potential PET-MAD relaxed the lowest, and r²SCAN chose among eight for a low energy, a clean gap, a small field in the channel and a usual density. The cell was aged until 47 anneals and pushes with PET-MAD proposed nothing that r²SCAN put 0.01 eV lower. r²SCAN then relaxed its atoms and its period. A real interface has many local structures, and this is only one.", "method": "Plane-wave PAW DFT in our DFT code, with waves that fade out about a cutoff of 510 eV and end at 561, the one k-point (¼, ¼, ¼) and 0.01 eV of Gaussian smearing. The meta-GGA r²SCAN and the screened hybrid HSE06 each relaxed all the atoms, at a fixed lattice. The learned potential PET-MAD, which knows no charge, relaxed 68 starts near this site and proposed 32 forms. Rough neutral single points, and then the relaxed states' orbitals, suggested which charges could be stable with the Fermi level between about -0.2 and 3.4 eV on HSE06's scale below. No charge past ±4 was tried, nor past ±2 in a cell that differs from the clean one only by an O atom or an added H. r²SCAN relaxed the likeliest forms, and some that were built by rule, with the charge +1, 0, −1 or −2. In each charge that it held, it also relaxed any new form among the lowest two that another learned potential found from those forms and 32 or more distortions. That search had two rounds, whose starts and forms are counted together, repeats included. The second had more and other distortions, and handed up to twice as many forms to r²SCAN. HSE06 relaxed the lowest of them and further starts, with the charge +1, 0, −1 or −2. Each charge's lowest state was then solved again, in every functional, with a free spin and a search for lower electronic states. A charge counts only if it stays at the defect. Its periodic images are removed by this study's own solution of Komsa and Pasquarello's model, with a Gaussian charge and a fitted dipole between layers of calculated permittivity, lined up at the far atoms. As a check, HSE06 relaxed each state again in a cell of twice the area, without that search. A layer's band edges are calculated apart, in the same functional on a k-mesh, and lined up by the potential at its inner atoms. They are the bulk material's, and lack a thin layer's confinement, though a monolayer's are those of the lone sheet. A crystal's have r²SCAN's shift from spin–orbit coupling, which nothing else has, and a glass's lie in the tails of its bands. No energy has vibrations or temperature.", "known_errors": "Against 10 measured levels of dangling bonds at Si and SiC under SiO₂, HSE06 was 0.58 eV off on average (28% of the gap). That failed our check, as it did no better between like cases than predicting no change. On Si its +1/0 levels were on average 0.31 eV too low (28%), and its 0/−1 levels 0.13 eV too high (12%). On SiC those of a C adatom over a second-layer C, which may not be the measured centre, were 2.01 eV too high (62%). On the hollow site, which was tried afterwards, its +1/0 level was 0.43 eV too low (13%), and its 0/−1 level 0.92 eV too high (28%). Against 46 measured levels of main-group defects in bulk crystals, placed in the middle of such stacks' channels, HSE06 gave a value for 43, and was 0.13 eV off on average (7% of the gap). That missed our marks, but beat predicting no change between like cases. Against 24 measured levels of transition metals placed likewise, HSE06 was 0.18 eV off on average (13% of the gap). That passed our check. Against 9 measured levels in insulators, which are less surely assigned, HSE06 gave a value for 7, and was 0.54 eV off on average (8% of the insulator's calculated gap), mostly too low. That missed our marks, but beat predicting no change between like cases. Against 36 measured valence offsets at insulators, HSE06 was 0.73 eV off on average (36% of their size), mostly too low. That missed our marks, but beat predicting no change between like cases. HSE06's isotropic hyperfine couplings were a median of 22% from 9 measured ones. That missed our marks, but beat predicting no change between like cases. A 4×4 k-mesh moved r²SCAN's formation energies of seven defects by up to 0.03 eV (about 1%) in a stack on Si that is 12 Å wide, and a Si vacancy's by 0.18 eV (about 5%) in one of 11 Å. The search for forms had one round unless the method says two, and it can miss a lower one, above all in a glass. After one round, a harder search put some charge over 0.1 eV lower in r²SCAN in 18 of 70 random defects, by 0.55 eV on average (19% of those formation energies) and up to 1.3. After two, a third round did so in 8 of 50 others, by 0.47 eV on average (23% of those formation energies) and up to 1.0. A state with fewer than two unpaired electrons had our DFT code's light search for lower electronic states, and its standard one lowered none of 180 such states. In 139 defects, VASP's r²SCAN levels on the same structures differed by 0.02 eV on average (0.8% of the first layer's HSE06 gap).", "notes": ["At a level outside the gap of 4H-SiC, one of the two charges would in time give its carrier to those bands. It stays at the defect here, since this thin cell's gap is wider or its own atoms hold it."], "conventions": "Edges, levels and orbitals count from each functional's own valence edge of 4H-SiC, where that layer comes nearest to the defect. A formation energy has the Fermi level there, and exchanges atoms with O₂ molecules. Atoms keep their numbers in the clean stack. The near atoms' places count from the defect's centre, with z across the layers. Each is at its periodic image nearest that, so a bond may cross the cell's edge. An IAO charge is an atom's charge in our DFT code's intrinsic atomic orbitals. A distortion includes any shift of whole layers against each other, which so small a cell can exaggerate.", "band_edges_eV": {"HSE06": {"4H-SiC": {"valence": 0.0, "conduction": 3.13}, "amorphous SiO₂": {"valence": -2.14, "conduction": 5.34}}, "HISS": {"4H-SiC": {"valence": 0.0, "conduction": 3.67}, "amorphous SiO₂": {"valence": -2.46, "conduction": 6.08}}, "TASK": {"4H-SiC": {"valence": 0.0, "conduction": 2.96}, "amorphous SiO₂": {"valence": -1.95, "conduction": 6.54}}, "r²SCAN": {"4H-SiC": {"valence": 0.0, "conduction": 2.6}, "amorphous SiO₂": {"valence": -1.71, "conduction": 4.65}}, "G₀W₀ from HSE06, in the bulk crystal, on HSE06's scale, with no like correction to the defect's levels": {"known_error": "G₀W₀'s edges aren't shown to be better than the hybrids'. It has no vertex terms or vibrations, its gap of Si is 1.41 eV, or 26% over the 1.12 measured at room temperature, and a start from r²SCAN made seven crystals' gaps 6 to 15% narrower.", "4H-SiC": {"valence": -0.68, "conduction": 3.01}}}, "lowest held charges as the Fermi level rises through the gap of 4H-SiC": {"HSE06": ["0", "−2"], "HISS": ["0", "−2"], "TASK": ["0", "−2"], "r²SCAN": ["0", "−2"]}, "charge_transition_levels": [{"charges": "0/−1", "eV": {"HSE06": 3.52, "HISS": 4.04, "TASK": 3.36, "r²SCAN": 3.02}, "against 4H-SiC": {"over the conduction edge": ["HSE06", "HISS", "TASK", "r²SCAN"]}, "in_HSE06": {"both_charges_can_be_the_lowest": false, "mass_weighted_distortion_angstrom_root_u": 0.9, "from the edges of 4H-SiC, eV": {"over_valence": 3.52, "under_conduction": -0.38}, "from the edges of amorphous SiO₂, eV": {"over_valence": 5.65, "under_conduction": 1.82}, "at the fixed atoms of charge −1": {"vertical_level_eV": 3.21, "relaxation_energy_eV": 0.31}, "eV in a cell of twice the area": 3.53}}, {"charges": "0/−2", "eV": {"HSE06": 2.61, "HISS": 3.0, "TASK": 2.22, "r²SCAN": 2.14}, "against 4H-SiC": {"in the gap": ["HSE06", "HISS", "TASK", "r²SCAN"]}, "in_HSE06": {"both_charges_can_be_the_lowest": true, "mass_weighted_distortion_angstrom_root_u": 10.6, "note": "The two charges differ in their bonds, so the distortion and any relaxation energy include that rebonding, which may have a barrier.", "from the edges of 4H-SiC, eV": {"over_valence": 2.61, "under_conduction": 0.53}, "from the edges of amorphous SiO₂, eV": {"over_valence": 4.75, "under_conduction": 2.73}, "eV in a cell of twice the area": 2.59}}, {"charges": "−1/−2", "eV": {"HSE06": 1.7, "HISS": 1.95, "TASK": 1.08, "r²SCAN": 1.26}, "against 4H-SiC": {"in the gap": ["HSE06", "HISS", "TASK", "r²SCAN"]}, "in_HSE06": {"both_charges_can_be_the_lowest": false, "mass_weighted_distortion_angstrom_root_u": 10.5, "note": "The two charges differ in their bonds, so the distortion and any relaxation energy include that rebonding, which may have a barrier.", "from the edges of 4H-SiC, eV": {"over_valence": 1.7, "under_conduction": 1.44}, "from the edges of amorphous SiO₂, eV": {"over_valence": 3.84, "under_conduction": 3.64}, "eV in a cell of twice the area": 1.65}}], "U = E(q+1) + E(q−1) − 2E(q), in eV, by q": {"−1": {"HSE06": -1.82, "HISS": -2.09, "TASK": -2.28, "r²SCAN": -1.76}}, "charge_states": [{"charge": "0", "formation_energy_eV": {"HSE06": 1.03, "HISS": 0.91, "r²SCAN": 0.96}, "in_HSE06": {"net_spin_moment_mu_B": 0, "atoms": [{"atom": "O248", "bonds_angstrom": {"C70": 1.395, "Si83": 1.59}, "bond_angles_degrees": [140.3], "iao_charge": -0.65}, {"atom": "C70", "bonds_angstrom": {"O248": 1.395, "Si69": 1.857, "Si51": 1.862, "Si71": 1.862}, "bond_angles_degrees": [88.5, 91.5, 116.8, 117.0, 117.5, 119.2], "iao_charge": -0.64, "iao_charge_in_the_clean_stack": -1.05}, {"atom": "Si83", "bonds_angstrom": {"O248": 1.59, "C102": 1.839, "C96": 1.841, "C84": 1.87}, "bond_angles_degrees": [85.0, 106.4, 108.5, 115.8, 117.4, 117.8], "iao_charge": 1.25, "iao_charge_in_the_clean_stack": 1.05}], "new_bonds_angstrom": {"C70–O248": 1.4, "Si83–O248": 1.59}, "broken_bonds_angstrom": {"C70–Si83": 2.81}, "largest_move_of_a_host_atom_angstrom": {"within 5 Å": 0.47, "beyond": 0.11}, "included_correction_for_periodic_images_eV": 0.0, "near_atoms_angstrom": {"O248": [0.0, 0.0, 0.0], "C70": [0.49, -0.92, -0.93], "Si83": [-0.84, 0.05, 1.35], "Si71": [2.18, -0.18, -0.69], "Si65": [0.24, 2.27, -0.48], "C84": [-0.73, 1.9, 1.17], "Si51": [-0.57, -0.19, -2.28], "C72": [2.05, 1.71, -0.59], "C102": [0.21, -0.74, 2.64], "C52": [-0.6, 1.7, -2.09], "C96": [-2.47, -0.75, 1.05], "Si69": [0.31, -2.74, -0.59], "C90": [2.91, -0.77, 0.95], "Si103": [1.99, -0.11, 2.5], "C64": [-2.36, -0.77, -2.1], "Si79": [-3.26, -0.12, -0.55], "Si97": [0.23, 2.46, 2.63]}}, "change of HSE06's formation energy in a cell of twice the area, eV": 0.04, "higher_forms_without_the_electronic_search": {"r²SCAN": [{"eV_higher": 0.07, "net_spin_moment_mu_B": 0, "new_bonds_angstrom": {"C90–O248": 1.4, "Si103–O248": 1.59}, "broken_bonds_angstrom": {"C90–Si103": 2.83}}, {"eV_higher": 0.1, "net_spin_moment_mu_B": 0, "new_bonds_angstrom": {"Si71–O248": 1.59, "C90–O248": 1.41}, "broken_bonds_angstrom": {"Si71–C90": 2.82}}, {"eV_higher": 0.22, "net_spin_moment_mu_B": 0, "new_bonds_angstrom": {"Si69–O248": 1.98, "Si81–O248": 1.59, "C82–O248": 1.41}, "broken_bonds_angstrom": {"Si81–C82": 2.79}}, {"eV_higher": 0.29, "net_spin_moment_mu_B": 0, "new_bonds_angstrom": {"C90–O248": 1.41, "Si91–O248": 1.59}, "broken_bonds_angstrom": {"C90–Si91": 2.8}}, {"eV_higher": 0.41, "net_spin_moment_mu_B": 0, "new_bonds_angstrom": {"Si89–O248": 1.61, "C90–O248": 1.41, "Si103–O248": 1.99}, "broken_bonds_angstrom": {"Si89–C90": 2.79}}, {"eV_higher": 3.43, "net_spin_moment_mu_B": 2, "new_bonds_angstrom": {"Si69–O248": 1.78, "Si83–O248": 1.77, "Si95–O248": 1.97, "Si101–O248": 1.95}}]}}, {"charge": "−1", "formation_energy_eV": {"HSE06": 4.54, "HISS": 4.95, "r²SCAN": 3.98}, "in_HSE06": {"net_spin_moment_mu_B": 1, "atoms": [{"atom": "O248", "bonds_angstrom": {"C70": 1.399, "Si83": 1.626}, "bond_angles_degrees": [139.5], "iao_charge": -0.67}, {"atom": "C70", "bonds_angstrom": {"O248": 1.399, "Si69": 1.859, "Si51": 1.86, "Si71": 1.864}, "bond_angles_degrees": [89.2, 91.7, 116.2, 116.8, 117.0, 120.3], "iao_charge": -0.64, "iao_charge_in_the_clean_stack": -1.05}, {"atom": "Si83", "bonds_angstrom": {"O248": 1.626, "C102": 1.851, "C96": 1.852, "C84": 1.886}, "bond_angles_degrees": [82.2, 103.6, 105.3, 117.3, 119.0, 119.2], "iao_charge": 1.1, "iao_charge_in_the_clean_stack": 1.05}], "new_bonds_angstrom": {"C70–O248": 1.4, "Si83–O248": 1.63}, "broken_bonds_angstrom": {"C70–Si83": 2.84}, "largest_move_of_a_host_atom_angstrom": {"within 5 Å": 0.54, "beyond": 0.1}, "hirshfeld_spins": {"Si83": 0.15, "Si111": 0.07, "Si115": 0.06, "C102": 0.03}, "hyperfine_couplings_MHz": [{"atom": "Si83", "isotope": "Si-29", "isotropic": -71.5, "principal_values": [-104.7, -54.8, -54.8]}, {"atom": "C102", "isotope": "C-13", "isotropic": 38.4, "principal_values": [37.4, 37.6, 40.3]}, {"atom": "O248", "isotope": "O-17", "isotropic": -30.5, "principal_values": [-32.4, -29.5, -29.4]}, {"atom": "C96", "isotope": "C-13", "isotropic": 29.2, "principal_values": [28.3, 28.6, 30.7]}], "localised_orbitals": [{"eV": 3.35, "spin": "up", "filling": 1.0, "share_on_the_near_atoms": 0.38, "largest_shares": {"Si83": 0.14, "Si111": 0.06, "Si115": 0.05, "C102": 0.04}}], "included_correction_for_periodic_images_eV": 0.05, "near_atoms_angstrom": {"O248": [-0.02, 0.03, 0.02], "C70": [0.47, -0.9, -0.9], "Si83": [-0.87, 0.06, 1.41], "Si71": [2.17, -0.18, -0.68], "Si65": [0.23, 2.27, -0.48], "Si51": [-0.57, -0.19, -2.26], "C84": [-0.72, 1.93, 1.15], "C72": [2.05, 1.71, -0.59], "C102": [0.25, -0.77, 2.63], "C52": [-0.61, 1.7, -2.09], "C96": [-2.48, -0.77, 1.02], "Si69": [0.3, -2.73, -0.57], "C90": [2.92, -0.77, 0.95], "Si103": [2.0, -0.14, 2.5], "C64": [-2.36, -0.77, -2.11], "Si79": [-3.26, -0.14, -0.55], "Si97": [0.23, 2.46, 2.62]}}, "change of HSE06's formation energy in a cell of twice the area, eV": 0.05, "higher_forms_without_the_electronic_search": {"HSE06": [{"eV_higher": 0.07, "net_spin_moment_mu_B": 1, "new_bonds_angstrom": {"Si69–O248": 1.99, "Si81–O248": 1.63, "C82–O248": 1.4}, "broken_bonds_angstrom": {"Si81–C82": 2.82}}], "r²SCAN": [{"eV_higher": 0.09, "net_spin_moment_mu_B": 1, "new_bonds_angstrom": {"Si69–O248": 1.98, "Si81–O248": 1.63, "C82–O248": 1.42}, "broken_bonds_angstrom": {"Si81–C82": 2.83}}, {"eV_higher": 0.6, "net_spin_moment_mu_B": 1, "new_bonds_angstrom": {"Si69–O248": 1.77, "Si83–O248": 1.75, "Si95–O248": 1.91, "Si101–O248": 1.91}}]}}, {"charge": "−2", "formation_energy_eV": {"HSE06": 6.24, "HISS": 6.9, "r²SCAN": 5.25}, "in_HSE06": {"net_spin_moment_mu_B": 0, "atoms": [{"atom": "O248", "bonds_angstrom": {"Si83": 1.766, "Si69": 1.781, "Si101": 1.791, "Si95": 1.792}, "bond_angles_degrees": [108.2, 108.5, 108.7, 110.0, 110.6, 110.8], "iao_charge": -0.9}], "new_bonds_angstrom": {"Si69–O248": 1.78, "Si83–O248": 1.77, "Si95–O248": 1.79, "Si101–O248": 1.79}, "largest_move_of_a_host_atom_angstrom": {"within 5 Å": 0.15, "beyond": 0.04}, "included_correction_for_periodic_images_eV": 0.31, "near_atoms_angstrom": {"C70": [0.33, -0.69, -0.67], "Si83": [-0.62, -0.23, 0.98], "C84": [-0.62, 1.73, 1.0], "Si71": [2.07, -0.13, -0.59], "Si51": [-0.6, -0.13, -2.12], "O248": [-0.6, -2.0, 0.98], "Si65": [0.27, 2.35, -0.53], "Si69": [0.24, -2.63, -0.45], "C102": [0.32, -0.68, 2.63], "C72": [2.07, 1.76, -0.58], "C96": [-2.51, -0.69, 0.97], "C52": [-0.63, 1.75, -2.1], "C90": [2.94, -0.78, 0.97], "Si103": [2.06, -0.13, 2.53], "C64": [-2.39, -0.77, -2.12], "Si79": [-3.3, -0.13, -0.57], "Si97": [0.27, 2.36, 2.53], "Si101": [0.24, -2.62, 2.44], "Si95": [-2.28, -2.63, 0.98]}}, "change of HSE06's formation energy in a cell of twice the area, eV": 0.0}], "to_add_to_HSE06's_formation_energies_eV": {"with O from amorphous SiO₂ that is in equilibrium with the element Si": 4.29}, "charges_tried_and_not_held": {"HSE06": {"+1": "a hole lay in the stack's own filled states, wholly or in part"}, "r²SCAN": {"+1": "a hole lay in the stack's own filled states, wholly or in part"}}, "agreement_of_the_functionals": {"formation_energies_of_one_sign": "3 of 3"}, "run_times": ["r²SCAN relaxation in our DFT code, 21 runs (247 to 248 atoms): 31 to 523 s each on 16 vCPUs (AMD EPYC, Intel Xeon).", "search of the defect's forms with the learned potential PET-MAD, 2 runs (248 atoms): 561 to 721 s each on 16 vCPUs (AMD EPYC).", "r²SCAN single point with a search for lower states in our DFT code, 4 runs (247 to 248 atoms): 78 to 227 s each on 16 vCPUs (AMD EPYC, Intel Xeon).", "r²SCAN rough single points on the proposed forms in our DFT code, 6 runs (248 atoms): 48 to 210 s each on 16 vCPUs (AMD EPYC, Intel Xeon).", "relaxations with a learned potential, and not DFT, 6 runs (248 atoms): 8 to 16 s each on one shared H100.", "HSE06 relaxation in our DFT code, 6 runs (247 to 248 atoms): 183 to 1,193 s each on 16 vCPUs (AMD EPYC, Intel Xeon).", "HSE06 single point with a search for lower states in our DFT code (247 atoms): 29 s on one H200.", "HSE06 single point with a search for lower states in our DFT code (248 atoms): 26 s on one H100.", "HSE06 single point with a search for lower states in our DFT code, 3 runs (248 atoms): 717 to 967 s each on 16 vCPUs (AMD EPYC, Intel Xeon).", "HISS single point with a search for lower states in our DFT code, 3 runs (248 atoms): 1,016 to 1,648 s each on 16 vCPUs (AMD EPYC, Intel Xeon).", "HISS single point with a search for lower states in our DFT code (247 atoms): 47 s on one H200.", "TASK single point with a search for lower states in our DFT code, 4 runs (247 to 248 atoms): 69 to 293 s each on 16 vCPUs (AMD EPYC, Intel Xeon).", "HSE06 relaxation in our DFT code, 3 runs (494 to 495 atoms): 570 to 1,202 s each on 32 vCPUs (AMD EPYC, Intel Xeon).", "HSE06 relaxation in our DFT code (495 atoms): 51 s on one H100."]}